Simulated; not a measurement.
{"formula": "HfZr3Cu2", "space_group": "P4mm", "property": "plasma frequency and Fermi velocity", "method": {"name": "r²SCAN", "program": "The DFT code and BoltzTraP2 26.3.1", "known_error": "In our tests on 28 metals, its plasma frequencies missed the measured ones by 13% in the median and were mostly too high, most of all in the magnets Fe and FeSn, at 1.7 and 2.6 times the measured."}, "notes": ["BoltzTraP2 interpolated the bands from 429 irreducible k-points. The sums over the Fermi surface are at 300 K, without spin–orbit coupling. The plasma frequency is Drude's, unscreened. All electrons are taken to have one mean free path λ, which isn't calculated. Correlations that make electrons heavier are left out."], "structure": {"cell": {"a": 3.203, "c": 11.184}, "sites": [["Hf", "1a", 0, 0, 0], ["Zr", "1a", 0, 0, 0.3062], ["Zr", "1b", 0.5, 0.5, 0.4999], ["Zr", "1b", 0.5, 0.5, 0.8109], ["Cu", "1a", 0, 0, 0.6537], ["Cu", "1b", 0.5, 0.5, 0.1458]], "relaxed_in": "r²SCAN", "starting_structure": "a calculated one, made by putting other elements into a structure from the Materials Project or the Crystallography Open Database and relaxing it with the learned potential PET-OMat"}, "values": {"plasma_frequency_eV": 3.39, "rms_fermi_velocity_1e5_m_per_s": 4.07, "resistivity_times_mean_free_path_1e-16_ohm_m2": 18.8, "lowest_plasma_frequency_eV": 2.82, "highest_plasma_frequency_eV": 3.64, "resistivity_times_mean_free_path_along_best_axis_1e-16_ohm_m2": 15.5, "resistivity_times_mean_free_path_along_worst_axis_1e-16_ohm_m2": 32.0}, "ground_state": {"method": "r²SCAN", "program": "dft", "energy_above_hull_meV_per_atom": 0, "magnetic_order": "none"}, "notes_on_the_results": {"notes": ["The plasma frequency is 3.64 eV in the ab plane and 2.82 along c, with a root mean square of 3.39. On their own k-mesh, these sums have 0.51 states per eV and atom at the Fermi level.", "The resistivity times λ is 15.5 × 10⁻¹⁶ Ω m² in the ab plane and 32.0 along c, with a harmonic mean of 18.8."]}, "run_times": {"this_property": ["r²SCAN single point with band energies, 2 runs (6 atoms, 392 k-points): 23 s (bands at 72 k-points) and 30 s (bands at 180 k-points) on 4 vCPUs (AMD EPYC).", "r²SCAN single point with band energies, 3 runs (6 atoms, 392 k-points): from 15 s to 18 s (both of those: bands at 320 k-points) on 16 vCPUs (AMD EPYC), summing to 49 s.", "BoltzTraP2, band interpolation and Boltzmann transport, 3 runs (6 atoms, 6 bands): from 4 s (72 irreducible k-points) to 4 s (429 irreducible k-points) on 4 vCPUs (Intel Xeon), summing to 12 s.", "Together these used 17 vCPU-minutes."]}}